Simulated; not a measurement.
{"formula": "Sc3Ni4Si4", "space_group": "Immm", "property": "magnetic ground state among collinear orders", "method": {"name": "r²SCAN", "program": "dft", "known_error": "On metals of V to Ni other than oxides and halides in our tests, it told rightly whether a magnet has a net moment or is an antiferromagnet in 82 of 96, made strong magnets' net moments 14% too large on average, and gave moments to 13 of 22 that have no magnetic order. Its competing phases and elements may have used any of our builds. Put on one zero, their energies agreed within 0.13 meV per atom in nine of ten, but about one magnetic run in fifty ended in another state."}, "notes": ["The moments are spins alone, and a site's is that within a sphere whose radius is about 0.4 of its atom's shortest bond.", "A label such as Ni1 counts that element's sites, in the structure's order.", "The polarisation is averaged over about 0.1 eV.", "Moments that are too large can reverse the polarisation's sign, as they do in iron.", "A crystal with this formula and space group has been made, but this one began from another, predicted structure, and needn't have the same arrangement of atoms.", "In our tests r²SCAN made most magnetic metals' net moments too large, a few by over half. A weak moment can be several times too large, and even a large one may not be real."], "caution": "Some of these results are doubtful; see the notes after them.", "structure": {"cell": {"a": 3.436, "b": 3.916, "c": 23.673}, "sites": [["Sc", "2a", 0, 0, 0], ["Sc", "4j", 0.5, 0, 0.3539], ["Ni", "4i", 0, 0, 0.2535], ["Ni", "4j", 0.5, 0, 0.0958], ["Si", "4i", 0, 0, 0.4496], ["Si", "4j", 0.5, 0, 0.1912]], "relaxed_in": "r²SCAN", "starting_structure": "a calculated one from the Alexandria database"}, "values": {"magnetic_order": "ferromagnetic", "kind_of_order_is_decided_in_this_method": false, "net_moment_μB_per_formula_unit": 0.42, "magnetisation_T": 0.031, "site_moments_μB": {"Ni1": 0.21}, "spin_polarisation_at_fermi_level_percent": 6, "list_of_orders": [{"order": "parallel spins", "energy_meV_per_magnetic_atom": 0}, {"order": "spins opposed in all of the Ni1–Ni1 pairs at 11.67 Å", "energy_meV_per_magnetic_atom": 0.4}, {"order": "no moments", "energy_meV_per_magnetic_atom": 4.3}]}, "ground_state": {"method": "r²SCAN", "program": "dft", "energy_above_hull_meV_per_atom": 63}, "notes_on_the_results": {"notes": ["By their coarse meshes of k-points, the list's energies can be several meV off.", "The crystal lies 63 meV per atom above another structure of this formula, one from the Materials Project in space group Immm too but with its atoms arranged differently.", "The magnetic order is undecided, since the lowest states are too close to rank with confidence. One of them has opposed spins and no net moment, and the values are for another. DFT often gives a metal weak moments that the real one lacks, so this one's may not be real.", "No state is clearly lower than this one, of those found from 11 collinear starts. The list's distances and energies, per magnetic atom, are from rougher runs with fewer k-points, on the structure relaxed from parallel spins. With the full k-points, and relaxed only where that promised a gain, the best other state lies 0.1 meV per magnetic atom lower. That is so slight that parallel spins are shown by convention. The atoms that count as magnetic here are half of the Ni."]}}